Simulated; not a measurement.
{"material": "amorphous La₈₈Si₁₂ oxide", "nominal_atomic_percent": {"La": 34.38, "O": 60.94, "Si": 4.69}, "how_its_cells_were_made": "The learned potential PET-MAD-S 1.6 cooled 6 melts of about 99 atoms (starting temperature 3400 to 4100 K) at 75 to 91 K/ps, with its pressure corrected to DFT's, to 45% of their starting temperature, and then to 300 K in a few ps. VASP, in r²SCAN+rVV10 without spin, then relaxed each glass's atoms and volume at 0 K. Springs kept the hot anions from pairing. So fast a quench leaves more disorder than a real glass has, and the composition may really crystallise or unmix.", "cell": "Number 4 of 6. One cell's values scatter about the glass's.", "atoms_in_the_cell": {"La": 34, "O": 61, "Si": 5}, "structure": {"method": "A learned potential's quench, last relaxed in r²SCAN+rVV10 by our DFT code.", "cubic_cell_side_angstrom": 11.701, "positions_angstrom": {"La": [[1.27, 7.45, 7.4], [4.88, 7.82, 6.62], [5.97, 4.25, 7.03], [8.27, 0.59, 0.7], [4.29, 7.04, 9.94], [6.22, 10.19, 3.31], [1.98, 3.96, 8.36], [11.41, 9.98, 1.31], [3.23, 10.58, 0.75], [3.15, 10.67, 8.45], [7.91, 6.65, 9.32], [4.05, 7.38, 1.85], [3.46, 1.51, 6.03], [8.67, 2.51, 9.17], [6.12, 10.11, 10.51], [6.7, 4.32, 0.3], [8.41, 7.7, 1.17], [0.12, 6.75, 3.25], [3.41, 4.81, 4.34], [11.61, 0.42, 6.88], [9.9, 9.12, 4.87], [2.16, 9.75, 4.23], [0.75, 6.95, 11.5], [9.53, 10.58, 9.67], [4.75, 2.03, 9.84], [2.66, 3.83, 0.82], [0.88, 1.53, 3.19], [10.31, 3.97, 1.07], [0.46, 1.41, 10.55], [8.7, 2.76, 4.77], [5.29, 2.04, 2.88], [9.84, 5.9, 6.11], [6.96, 5.71, 3.63], [6.73, 0.17, 6.52]], "O": [[4.57, 8.79, 11.68], [10.72, 7.71, 1.39], [6.04, 6.43, 8.15], [0.33, 5.85, 9.2], [8.22, 9.74, 11.59], [8.57, 2.83, 11.64], [7.63, 2.24, 6.92], [6.85, 9.31, 6.14], [7.61, 9.12, 8.82], [2.97, 2.62, 2.88], [7.59, 0.46, 9.99], [9.79, 1.45, 2.69], [4.03, 3.22, 7.84], [11.21, 8.99, 10.6], [7.98, 0.41, 4.36], [11.43, 7.64, 5.73], [7.92, 4.76, 5.56], [6.48, 7.89, 2.62], [3.12, 6.17, 7.87], [1.71, 1.29, 8.02], [2.44, 6.93, 3.74], [4.91, 3.12, 5.09], [10.4, 0.04, 11.59], [6.62, 6.65, 11.15], [1.44, 10.83, 10.61], [1.79, 8.64, 1.09], [10.86, 2.66, 6.18], [9.53, 4.99, 8.43], [2.84, 9.04, 6.5], [5.2, 5.96, 5.33], [0.04, 9.14, 3.53], [1.94, 8.41, 9.64], [5.16, 0.17, 4.74], [9.21, 7.08, 4.05], [11.05, 4.32, 4.22], [8.4, 5.39, 1.6], [10.43, 0.9, 8.87], [4.77, 5.12, 2.44], [0.62, 5.25, 1.43], [0.38, 10.03, 8.3], [9.13, 10.5, 2.68], [10.6, 11.62, 4.64], [0.46, 5.01, 6.54], [4.21, 11.53, 10.47], [9.98, 5.82, 10.88], [4.81, 0.44, 7.73], [8.83, 7.75, 7.07], [0.56, 2.44, 0.99], [1.52, 11.32, 2.23], [1.72, 0.14, 5.21], [1.64, 3.12, 5.24], [6.62, 3.74, 9.56], [4.95, 2.79, 0.45], [3.07, 6.03, 11.61], [4.76, 9.05, 8.75], [6.08, 11.64, 1.58], [2.52, 2.92, 10.37], [4.05, 9.59, 2.88], [9.01, 10.43, 7.05], [11.05, 3.54, 10.05], [7.23, 3.25, 3.0]], "Si": [[8.03, 9.13, 7.26], [10.67, 5.06, 9.61], [0.79, 9.56, 9.81], [9.41, 0.14, 3.58], [0.18, 3.76, 5.53]]}}, "density": {"method": "The volume that VASP's r²SCAN+rVV10 gave after the learned potential's quench.", "known_error": "It was 4% from the measured density (root mean square) in 45 oxide glasses and dense films.", "g_per_cm3": 6.05}, "thermal_conductivity": {"method": "Calculated by the harmonic theory of Allen and Feldman, in r²SCAN+rVV10 without spin, by our plane-wave PAW DFT code. That relaxed the cell's atoms again at its volume, to 0.003 eV/Å, and found its force constants by perturbation theory, at 500 eV and Γ. They were interpolated to 4×4×4 wavevectors, with the long-ranged forces of the Born charges. A mode's diffusivity sums its couplings to the others by the heat flux, and we gave that sum's delta function a Gaussian's standard deviation of 0.82 meV, which is four spacings of the lower half of the modes. The modes have Bose–Einstein statistics, and the structure is frozen at every temperature. Anharmonicity, the long free paths of sound waves, any electrons' heat and a film's interfaces are left out.", "known_error": "It usually reads low, and it failed its check on films. For about 55 bulk oxide glasses at room temperature, it gave a median 0.8 of the measured value, and 0.65 to 1.1 for eight in ten. About a quarter of those were measured as diffusivities, which we multiplied by our own heat capacities. For 19 oxide and nitride films the median was 0.8 too, but that range was 0.5 to 1.6, and it predicted the changes between one laboratory's films no better than assuming none. In–Zn and In–Ga–Zn oxides read 0.45 to 0.75, and no oxide of Hf or Zr could be checked. Other temperatures are nearly unchecked, and the cold values can be much lower still, as Si₃N₄'s was at 100 K.", "cautions": ["Some of these results are doubtful; see the notes after them."], "at_300_k_w_per_m_k": 0.694, "along_x_y_and_z_at_300_k_w_per_m_k": [0.707, 0.726, 0.65], "by_temperature_w_per_m_k": {"100 K": 0.413, "150 K": 0.536, "200 K": 0.613, "250 K": 0.662, "300 K": 0.694, "400 K": 0.732, "500 K": 0.752, "600 K": 0.763}, "notes_on_the_results": {"cautions": ["In this cell, the Bragg reflections are near or over our limit for a glass, so there may be some crystalline order."]}}, "dielectric_response": {"method": "Perturbation theory in r²SCAN+rVV10 by our DFT code, on a shifted 2×2×2 mesh, with the ions' part from the harmonic modes at Γ. One soft mode can dominate that part in a cell.", "known_error": "These weren't themselves checked against measurements. In 356 oxide cells both constants were a median 2% above those of a method in VASP, whose static constant erred by about 25% against measured oxides. That one was 1.6 to 1.8 times too high for five of nine films with much La or Zr, and only 0.4 to 0.6 of the four highest measured constants, those of Nb₂O₅, SrTa₂O₆, LaLuO₃ and a bismuth borate.", "electronic_dielectric_constant": 4.11, "static_dielectric_constant": 23.8, "mean_born_charges_e": {"La": 4.05, "O": -2.5, "Si": 3.0}}, "run_times": ["r²SCAN+rVV10 relaxation, perturbation theory with a field and Allen–Feldman sums in our DFT code (100 atoms): 715 s on 16 vCPUs (AMD EPYC)."]}